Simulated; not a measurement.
{"formula": "Y2ZrNi9", "space_group": "R-3m", "property": "magnetic ground state among collinear orders", "method": {"name": "r²SCAN", "program": "dft", "known_error": "On metals of V to Ni other than oxides and halides in our tests, it told rightly whether a magnet has a net moment or is an antiferromagnet in 82 of 96, made strong magnets' net moments 14% too large on average, and gave moments to 13 of 22 that have no magnetic order. Its competing phases and elements may have used any of our builds. Put on one zero, their energies agreed within 0.13 meV per atom in nine of ten, but about one magnetic run in fifty ended in another state."}, "notes": ["The moments are spins alone, and a site's is that within a sphere whose radius is about 0.4 of its atom's shortest bond.", "A label such as Ni1 counts that element's sites, in the structure's order.", "Moments that are too large can reverse the polarisation's sign, as they do in iron.", "In our tests r²SCAN made most magnetic metals' net moments too large, a few by over half. A weak moment can be several times too large, and even a large one may not be real."], "caution": "Some of these results are doubtful; see the notes after them.", "values": {"magnetic_order": "ferromagnetic", "kind_of_order_is_decided_in_this_method": false, "net_moment_μB_per_formula_unit": 1.48, "magnetisation_T": 0.11, "site_moments_μB": {"Y": -0.04, "Zr": -0.1, "Ni1": 0.13, "Ni2": 0.26, "Ni3": 0.24}, "spin_polarisation_at_fermi_level_percent": -48, "list_of_orders": [{"order": "parallel spins", "energy_meV_per_magnetic_atom": 0}, {"order": "spins opposed in all of the Ni3–Ni3 pairs at 4.40 Å", "energy_meV_per_magnetic_atom": 3.1}, {"order": "no moments", "energy_meV_per_magnetic_atom": 3.7}]}, "structure": {"cell": {"a": 4.856, "c": 24.185}, "sites": [["Y", "6c", 0, 0, 0.1373], ["Zr", "3a", 0, 0, 0], ["Ni", "3b", 0, 0, 0.5], ["Ni", "6c", 0, 0, 0.3335], ["Ni", "18h", 0.1662, 0.8338, 0.2529]], "relaxed_in": "r²SCAN", "starting_structure": "a calculated one from the Alexandria database"}, "ground_state": {"method": "r²SCAN", "program": "dft", "energy_above_hull_meV_per_atom": 52}, "notes_on_the_results": {"notes": ["By their coarse meshes of k-points, the list's energies can be several meV off.", "The polarisation is averaged over about 0.1 eV, and is negative since it favours the minority spin.", "The magnetic order is undecided, since the lowest states are too close to rank with confidence. One of them has no moments, and the values are for another. DFT often gives a metal weak moments that the real one lacks, so this one's may not be real.", "This is the lowest state found from 32 collinear starts. The list's distances and energies, per Ni, are from rougher runs with fewer k-points, on the structure relaxed from parallel spins. With the two compared states relaxed and with the full k-points, the best other state, which has no moments, lies 2.7 meV per Ni higher."]}}